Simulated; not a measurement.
{"material": "amorphous SiO₂/largely crystalline HfO₂ with an oxide layer of 50% In and 50% Sc", "family": "dipole layers between amorphous silica and largely crystalline hafnia", "design": {"dopant": "In", "codopant": "Sc", "share": 50}, "added_cations_1e14_per_cm2": {"In": 3.63, "Sc": 3.63}, "method": "Learned potentials made this structure. NEP89 quenched the two films, and PET-MAD relaxed them, and then, with every mass set to 25 u, melted the middle of the stack at 5000 K, held it at 3200 K for 4.5 ps, cooled it to 1400 K in 9 ps and then to 100 K, and relaxed it. r²SCAN at 500 eV (PAW, Γ point, dipole correction) then relaxed it for up to 12 steps, towards 0.12 eV/Å. Atoms tagged 0 stayed where the potentials put them, and those tagged 2 moved as one body. The undoped stacks' and crystalline oxides' values were calculated beforehand in the DFT code, with the same PAW files. A threshold shift is the vacuum step of a blank, which is the same stack with a layer of HfO₂, less this stack's.", "check_against_measurements": "This method missed its check: for six elements, differences between mean shifts were 0.32 V off, where 0.25 was allowed and predicting no change gives 0.44. That supports a large change's direction, and not its size. The other quantities are unchecked. No measured shift was compared for In. Measured with Sc alone, in other stacks: −0.05 V for a whole film of its oxide, with fixed charge taken out (Adachi et al., ECS Transactions 11(4), 157, 2007).", "limits": "There is no silicon channel, gate metal or fixed charge, and the layer was put at the interface by hand. The potentials have no explicit long-range electrostatics. PET-MAD's energies favour large dipoles more than r²SCAN's do, so it probably exaggerates differences between layers. The slab's free faces can set its gap. The melt's height is fixed by an assumed volume for each oxide, which the added thickness mostly repeats.", "note": "This is one small glass. Its step scatters from glass to glass by 0.6 to 1.2 V, depending on the layer, so only the mean of many is a prediction. A state's shares are as the DFT code divides it among the atoms, and another division would give other shares.", "zero_of_the_shifts": "The blank only adds HfO₂ to HfO₂, which should shift nothing, yet its vacuum step lies 0.26 ± 0.05 V from that of the stack with no layer, for an unknown cause. So the zero of these shifts is unsure by about that much, and those from the blank were mostly more negative than the measured ones. This layer's mean shift is negative from the blank and positive from the stack with no layer, so the calculation doesn't show which way it moves a threshold.", "threshold_shift_of_all_cells_V": {"mean": -0.08, "standard_error": 0.066, "cells": 127, "mean_from_the_stack_with_no_layer": 0.192}, "r2SCAN": {"vacuum_step_hafnia_less_silica_eV": -2.171, "slab_gap_eV": 3.287, "highest_filled_state_shares": {"O": 0.95, "Si": 0.0, "Hf": 0.01, "In": 0.01, "Sc": 0.03}, "lowest_empty_state_shares": {"O": 0.49, "Si": 0.02, "Hf": 0.06, "In": 0.4, "Sc": 0.02}, "threshold_shift_V": 0.394, "largest_force_left_eV_per_angstrom": 0.046, "dopants": {"In": {"effective_coordination_number": 4.6, "oxygen_bond_angstrom": 2.12, "share_of_its_oxygens_on_Si": 0.67, "share_of_its_oxygens_on_Hf": 0.53}, "Sc": {"effective_coordination_number": 5.07, "oxygen_bond_angstrom": 2.089, "share_of_its_oxygens_on_Si": 0.33, "share_of_its_oxygens_on_Hf": 0.67}}, "Si_O_Si_bridges": 36, "oxygens_on_one_Si": 24, "O_O_bonds": 0}, "structure_from_the_learned_potentials": {"cell_angstrom": [10.5, 10.5, 29.0], "elements": "O O Si O Si Si Si O O O O Si O O O O O O O Si O Si O Si O Si Si O O Si O Si O O O O O Si O O Si O Si Si O O Si O O O O Si Si O O O Si O Si O O O O O O O O Si O Si Si O O O O O Hf O O Hf Hf Hf O O Hf O O O O O Hf O O Hf Hf Hf Hf O O O O O Hf O Hf O O O Hf O O O O O O O Hf Hf Hf Hf Hf O Hf Hf O O O O O O Hf O O Hf O O O Hf O O Hf O O O O O O O In In O O O O Sc In In O O O Sc O Sc Sc", "tags": "10101110010010010110101010010010010000111011101000000100111001110110001011212111111121122221121212111121122121122222111111212111111121111221111111111111111111111111", "positions_angstrom": [[6.203, 9.425, 15.047], [4.858, 1.587, 7.473], [5.069, 6.939, 9.326], [4.294, 5.002, 6.551], [10.026, 9.877, 16.521], [3.93, 1.265, 11.426], [3.96, 8.612, 18.002], [9.667, 4.363, 5.955], [8.791, 8.791, 8.099], [0.824, 10.401, 13.633], [9.619, 6.216, 7.619], [8.195, 3.984, 6.576], [7.268, 4.789, 13.2], [8.882, 0.385, 5.004], [7.023, 5.058, 6.22], [3.816, 1.26, 9.799], [2.601, 3.229, 5.739], [7.711, 0.021, 11.593], [7.042, 4.727, 10.403], [2.325, 1.642, 5.84], [0.144, 6.0, 12.154], [7.65, 1.052, 5.85], [0.395, 8.542, 16.122], [9.894, 7.629, 8.355], [4.835, 4.871, 13.694], [5.708, 5.776, 6.808], [1.197, 8.036, 6.079], [1.629, 5.912, 10.021], [0.794, 8.129, 7.677], [0.125, 5.529, 6.525], [5.892, 8.085, 10.105], [8.999, 10.402, 8.104], [2.305, 1.253, 7.443], [4.329, 5.916, 10.405], [0.942, 1.291, 5.098], [7.701, 0.554, 7.402], [5.988, 5.991, 8.395], [3.509, 1.893, 8.35], [9.352, 0.349, 9.585], [1.269, 2.567, 13.663], [6.259, 4.867, 14.497], [0.524, 9.231, 5.227], [3.614, 7.723, 13.323], [8.833, 1.014, 10.97], [5.174, 7.783, 12.921], [8.339, 3.732, 8.173], [2.815, 6.032, 11.108], [3.242, 3.494, 8.36], [4.696, 9.592, 6.916], [5.389, 7.23, 6.146], [7.774, 2.646, 5.797], [4.857, 0.524, 6.215], [4.173, 8.086, 6.824], [9.696, 4.626, 10.154], [3.883, 7.493, 8.318], [3.593, 0.827, 5.231], [8.274, 3.89, 9.802], [4.658, 2.564, 11.998], [0.083, 5.916, 10.546], [1.544, 5.079, 7.185], [6.196, 0.616, 5.316], [2.817, 7.459, 11.897], [6.449, 3.537, 15.369], [9.934, 7.287, 9.932], [0.556, 6.672, 5.458], [8.189, 2.444, 10.537], [2.798, 4.744, 12.05], [10.387, 0.167, 5.584], [2.803, 8.039, 5.963], [2.924, 4.26, 6.955], [1.013, 1.224, 12.741], [10.269, 0.291, 7.194], [4.965, 2.784, 20.811], [9.927, 2.817, 18.572], [6.058, 4.541, 22.172], [2.919, 6.648, 14.356], [1.784, 6.287, 23.149], [2.922, 4.494, 19.48], [5.012, 9.892, 18.002], [1.448, 6.236, 19.392], [6.414, 8.951, 11.798], [3.748, 1.069, 17.399], [5.004, 6.284, 20.72], [8.48, 7.987, 21.159], [9.469, 1.038, 22.927], [7.504, 2.856, 19.526], [0.479, 8.089, 19.718], [6.057, 1.04, 22.18], [8.255, 2.788, 23.274], [3.113, 8.039, 23.11], [6.946, 6.293, 21.554], [0.912, 4.687, 15.265], [2.984, 0.927, 15.463], [1.784, 9.784, 23.153], [4.078, 8.016, 21.333], [6.947, 2.789, 21.554], [1.36, 2.776, 19.501], [8.253, 6.283, 23.269], [8.616, 9.876, 15.747], [7.84, 4.614, 17.459], [2.466, 9.72, 21.269], [3.022, 0.865, 19.394], [9.47, 4.539, 22.914], [4.784, 7.425, 17.364], [6.493, 3.01, 17.262], [3.109, 1.036, 23.1], [0.032, 2.78, 22.211], [7.68, 9.818, 19.578], [6.947, 9.79, 21.557], [8.446, 4.614, 21.16], [0.429, 4.599, 19.925], [8.252, 9.784, 23.28], [0.031, 6.286, 22.213], [0.031, 9.784, 22.222], [6.056, 8.04, 22.181], [0.744, 4.534, 23.987], [4.028, 4.538, 21.246], [4.042, 1.036, 21.267], [6.787, 10.106, 16.874], [8.95, 4.539, 19.139], [2.62, 4.708, 14.045], [9.817, 9.825, 18.164], [9.469, 8.039, 22.923], [8.876, 8.061, 19.125], [3.111, 4.54, 23.099], [3.217, 8.119, 19.384], [2.629, 9.496, 17.46], [2.513, 6.368, 21.265], [2.105, 2.59, 17.648], [7.491, 6.393, 19.44], [6.53, 6.318, 17.459], [4.994, 9.776, 20.792], [0.743, 1.039, 23.996], [8.888, 1.138, 19.195], [5.505, 1.113, 16.141], [0.435, 0.915, 19.846], [7.582, 8.154, 17.41], [1.782, 2.786, 23.147], [0.742, 8.033, 23.994], [8.449, 1.113, 21.195], [1.556, 9.795, 19.412], [5.309, 4.816, 17.607], [7.724, 1.279, 17.495], [2.474, 2.709, 21.281], [9.907, 6.313, 18.244], [7.845, 7.872, 12.733], [3.251, 3.62, 15.584], [3.354, 9.129, 14.1], [5.55, 4.355, 11.717], [8.881, 6.008, 13.036], [6.562, 6.23, 15.39], [10.163, 1.352, 11.841], [4.854, 0.033, 12.143], [9.284, 6.659, 14.966], [0.328, 6.342, 16.229], [7.778, 8.075, 14.823], [4.726, 0.26, 14.3], [4.743, 2.56, 18.108], [2.018, 6.022, 17.519], [2.397, 1.049, 11.888], [3.406, 4.37, 17.475], [0.45, 0.672, 16.244], [1.788, 9.768, 15.152], [1.404, 2.508, 15.649]]}, "structure_after_r2SCAN": {"cell_angstrom": [10.5, 10.5, 29.0], "elements": "O O Si O Si Si Si O O O O Si O O O O O O O Si O Si O Si O Si Si O O Si O Si O O O O O Si O O Si O Si Si O O Si O O O O Si Si O O O Si O Si O O O O O O O O Si O Si Si O O O O O Hf O O Hf Hf Hf O O Hf O O O O O Hf O O Hf Hf Hf Hf O O O O O Hf O Hf O O O Hf O O O O O O O Hf Hf Hf Hf Hf O Hf Hf O O O O O O Hf O O Hf O O O Hf O O Hf O O O O O O O In In O O O O Sc In In O O O Sc O Sc Sc", "tags": "10101110010010010110101010010010010000111011101000000100111001110110001011212111111121122221121212111121122121122222111111212111111121111221111111111111111111111111", "positions_angstrom": [[5.853, 9.473, 15.173], [4.858, 1.587, 7.473], [5.06, 6.943, 9.324], [4.294, 5.002, 6.551], [9.707, 9.986, 16.52], [3.873, 1.373, 11.404], [3.592, 8.731, 18.022], [9.667, 4.363, 5.955], [8.791, 8.791, 8.099], [0.668, 10.631, 13.612], [9.619, 6.216, 7.619], [8.195, 3.984, 6.576], [7.086, 4.93, 13.269], [8.882, 0.385, 5.004], [7.023, 5.058, 6.22], [3.744, 1.22, 9.79], [2.601, 3.229, 5.739], [7.622, 0.097, 11.567], [7.165, 4.888, 10.482], [2.325, 1.642, 5.84], [-0.001, 6.015, 12.167], [7.65, 1.052, 5.85], [0.08, 8.66, 16.096], [9.894, 7.629, 8.355], [4.63, 4.916, 13.652], [5.708, 5.776, 6.808], [1.197, 8.036, 6.079], [1.581, 5.972, 10.011], [0.794, 8.129, 7.677], [0.125, 5.529, 6.525], [5.844, 8.103, 10.126], [8.999, 10.402, 8.104], [2.305, 1.253, 7.443], [4.304, 5.937, 10.422], [0.942, 1.291, 5.098], [7.701, 0.554, 7.402], [5.988, 5.991, 8.395], [3.509, 1.893, 8.35], [9.304, 0.382, 9.587], [1.127, 2.779, 13.618], [6.008, 4.96, 14.515], [0.524, 9.231, 5.227], [3.447, 7.809, 13.319], [8.746, 1.088, 10.932], [5.023, 7.942, 12.967], [8.339, 3.732, 8.173], [2.767, 6.067, 11.092], [3.242, 3.494, 8.36], [4.696, 9.592, 6.916], [5.389, 7.23, 6.146], [7.774, 2.646, 5.797], [4.857, 0.524, 6.215], [4.173, 8.086, 6.824], [9.761, 4.581, 10.112], [3.883, 7.493, 8.318], [3.593, 0.827, 5.231], [8.288, 3.944, 9.794], [4.675, 2.674, 11.831], [0.042, 5.921, 10.552], [1.544, 5.079, 7.185], [6.196, 0.616, 5.316], [2.74, 7.504, 11.856], [6.176, 3.638, 15.402], [9.882, 7.283, 9.933], [0.556, 6.672, 5.458], [8.069, 2.497, 10.496], [2.642, 4.787, 12.028], [10.387, 0.167, 5.584], [2.803, 8.039, 5.963], [2.924, 4.26, 6.955], [0.91, 1.424, 12.697], [10.269, 0.291, 7.194], [4.569, 2.923, 20.836], [9.565, 2.949, 18.611], [5.656, 4.681, 22.195], [2.74, 6.714, 14.317], [1.381, 6.427, 23.172], [2.54, 4.612, 19.491], [4.653, 9.999, 18.04], [1.063, 6.362, 19.413], [6.274, 9.071, 11.784], [3.415, 1.186, 17.413], [4.607, 6.422, 20.743], [8.079, 8.134, 21.184], [9.066, 1.178, 22.95], [7.132, 2.986, 19.556], [0.106, 8.226, 19.77], [5.654, 1.18, 22.202], [7.852, 2.928, 23.296], [2.71, 8.179, 23.133], [6.544, 6.433, 21.577], [0.656, 4.805, 15.277], [2.689, 1.027, 15.475], [1.381, 9.924, 23.175], [3.68, 8.158, 21.363], [6.544, 2.93, 21.577], [0.998, 2.903, 19.497], [7.85, 6.423, 23.292], [8.274, 9.961, 15.784], [7.492, 4.739, 17.496], [2.072, 9.864, 21.294], [2.635, 1.007, 19.406], [9.068, 4.679, 22.937], [4.409, 7.522, 17.416], [6.147, 3.116, 17.291], [2.706, 1.176, 23.123], [-0.371, 2.921, 22.233], [7.302, 9.953, 19.577], [6.544, 9.93, 21.58], [8.045, 4.746, 21.192], [0.055, 4.724, 19.969], [7.85, 9.924, 23.303], [-0.372, 6.426, 22.236], [-0.372, 9.924, 22.245], [5.654, 8.18, 22.204], [0.341, 4.674, 24.01], [3.626, 4.676, 21.27], [3.638, 1.177, 21.292], [6.473, 10.208, 16.952], [8.581, 4.668, 19.179], [2.397, 4.773, 14.01], [9.486, 9.933, 18.168], [9.066, 8.179, 22.945], [8.514, 8.18, 19.152], [2.708, 4.68, 23.122], [2.839, 8.268, 19.412], [2.272, 9.612, 17.466], [2.118, 6.499, 21.291], [1.742, 2.724, 17.635], [7.116, 6.516, 19.479], [6.16, 6.422, 17.5], [4.601, 9.917, 20.821], [0.341, 1.179, 24.019], [8.529, 1.271, 19.228], [5.197, 1.212, 16.19], [0.059, 1.038, 19.875], [7.243, 8.238, 17.45], [1.38, 2.926, 23.17], [0.34, 8.173, 24.017], [8.044, 1.24, 21.222], [1.182, 9.923, 19.421], [4.959, 4.912, 17.654], [7.398, 1.408, 17.528], [2.076, 2.844, 21.305], [9.555, 6.439, 18.292], [7.665, 8.003, 12.765], [2.979, 3.715, 15.598], [3.077, 9.214, 14.068], [5.568, 4.457, 11.697], [8.703, 6.157, 12.992], [6.222, 6.321, 15.434], [10.079, 1.515, 11.77], [4.738, 0.14, 12.184], [8.966, 6.742, 14.972], [0.003, 6.433, 16.225], [7.42, 8.134, 14.859], [4.452, 0.314, 14.332], [4.39, 2.668, 18.136], [1.658, 6.153, 17.552], [2.344, 1.263, 11.928], [3.046, 4.505, 17.477], [0.124, 0.78, 16.228], [1.499, 9.867, 15.138], [1.109, 2.625, 15.624]]}, "run_times": ["melt and quench of 2 cells with the learned potential PET-MAD, 64 runs (164 atoms): 2,557 to 7,213 s each on 4 vCPUs (AMD EPYC, Intel Xeon).", "r²SCAN relaxation, 128 runs (164 atoms): 101 to 719 s each on 16 vCPUs (AMD EPYC, Intel Xeon).", "HSE06 single point, 4 runs (164 atoms): 594 to 761 s each on 16 vCPUs (AMD EPYC, Intel Xeon)."]}